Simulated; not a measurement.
{"formula": "Tb(OH)2Cl", "space_group": "P2_1/m", "property": "large polarons", "method": {"name": "r²SCAN, by Fröhlich's model and Feynman's solution of it, from the band masses, the Born charges and the vibrations at Γ", "program": "our DFT code", "known_error": "In our tests on six simple semiconductors and halides, the electrons' coupling lay within 20% of the value that follows from measurements in five (listed by Devreese, arXiv:cond-mat/0004497) and was half of it in CuCl (whose measured phonon we took from memory), and holes, edges of d or f bands and compounds of Pb, Bi or Po weren't tested; none of those tests used our PAW files with 4f in the core."}, "notes": ["With 4f held in the core, the band edges are those of the other electrons, and the real crystal may have a 4f level between them.", "Masses are in electron masses, at the polar phonons' energy from each band edge, and α is the Fröhlich coupling. The model leaves out short-range forces, which can trap a carrier whatever its α.", "The remaining notes are on the crystal's structure and ground state.", "Tb is calculated as trivalent, with its 4f electrons held in the core, so their moment and levels are left out. Its PAW file is pslibrary's, regenerated with an added f projector that was set by agreement with VASP.", "Tb's filled 4f level can really lie above the anions' bands, and narrow the gap greatly.", "The gap in r²SCAN is usually too narrow, unless a real 4f level lies inside it."], "structure": {"cell": {"a": 6.183, "b": 3.656, "c": 6.654, "beta": 108.07}, "sites": [["Tb", "2e", 0.2094, 0.25, 0.383], ["O", "2e", 0.0538, 0.25, 0.6611], ["O", "2e", 0.603, 0.25, 0.4117], ["H", "2e", 0.156, 0.25, 0.8045], ["H", "2e", 0.6209, 0.25, 0.2724], ["Cl", "2e", 0.7365, 0.25, 0.9309]], "relaxed_in": "r²SCAN", "starting_structure": "a measured one from the Crystallography Open Database"}, "values": {"electron_frohlich_coupling": 3.64, "electron_polaron_binding_meV": 175, "electron_polaron_mass_m_e": 2.4, "hole_frohlich_coupling": 4.8, "hole_polaron_binding_meV": 235, "hole_polaron_mass_m_e": null, "mean_longitudinal_polar_phonon_meV": 45}, "ground_state": {"method": "r²SCAN", "program": "our DFT code", "energy_above_hull_meV_per_atom": 0, "magnetic_order_without_4f_moments": "none"}, "notes_on_the_results": {"notes": ["ε∞ is 3.32 and ε₀ is 9.84, and 1/ε∞ − 1/ε₀, as a mean over directions, is 0.199. The longitudinal polar modes that screen most lie between 19 and 96 meV. One mean stands for them only roughly.", "Electrons, at Γ: the conductivity mass is 1.0, and α uses ⟨√m⟩² = 1.0. Summed over the polar modes, α is 3.64, and with a mean phonon of 46 meV the length √(ħ/2mω) is 9.0 Å. The polaron is bound by 175 meV, and its mass is 2.4.", "Holes, at Γ: the conductivity mass is 1.6, and α uses ⟨√m⟩² = 1.8. Summed over the polar modes, α is 4.80, and with a mean phonon of 46 meV the length √(ħ/2mω) is 6.8 Å. The polaron is bound by 235 meV, and its mass is 7.9. With the band's anisotropy, the coupling adds to the polaron's mass, to first order, as α = 6.39 would in a round band. By direction and band, the masses run from about 0.52 to 3.9 or more, so one mass stands for them only roughly. The polaron's mass counts as no value, since at so strong a coupling it rises steeply with any error in α, and the carrier may trap itself.", "Each band within 0.12 eV of an edge is calculated out to 0.4 Å⁻¹ from it, and interpolated smoothly between the calculated directions. The conductivity mass is from the carriers' mean squared speed in those bands, by Boltzmann's weights. Their kT is set to two fifths of the phonons' energy, so that a parabolic band's current would be carried at that energy.", "For the coupling and the range of masses, a band is taken as a parabola in each direction, which understates α and the polaron's mass where it flattens further out. Where it doesn't reach the phonons' energy, the parabola is fitted where it comes nearest to that, and is rough. In the coupling, a split-off band counts by its Boltzmann factor at 300 K, or is left out if it's over 0.04 eV away and flat in some direction. A polaron's mass is the conductivity mass times the factor that Feynman's whole solution gives for the ellipsoid that best fits its band."]}, "run_times": {"this_property": ["Our DFT code, r²SCAN DFPT Γ-point phonons, permittivity and Born charges with their ground state (12 atoms, 60 k-points, 160-point k-mesh for the field's response in a reduced basis, 480-point k-mesh for the sum of the electric susceptibility): 2.2 min on 16 vCPUs (AMD EPYC).", "Our DFT code, r²SCAN single point with band energies (12 atoms, 60 k-points, bands at 105 k-points): 16 s on 4 vCPUs (AMD EPYC).", "Together these used 36 vCPU-minutes."]}}